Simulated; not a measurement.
{"formula": "SrAl2GeO6", "space_group": "C2/c", "property": "point defect", "of": {"defect": "O vacancy", "site": ["O", "8f", 0.1354, 0.2117, 0.698]}, "method": {"name": "r²SCAN supercell at one k-point, searched from several starting structures in PBEsol, corrected for its size, and set against HSE06's band edges", "program": "VASP 6.6.1, with our DFT code for the band edges and the permittivity, and pydefect 0.10.1 for the correction", "known_error": "Seven anion vacancies' levels were 0.6 eV from measured ones on average; formation energies were 0.5 eV off for Schottky and Frenkel pairs, nearly all in halides, and a like calculation of neutral oxygen vacancies was 0.8 eV off."}, "notes": ["The remaining notes are on the crystal's structure and ground state.", "The gap in r²SCAN is typically 20 to 30% too narrow, by our tests."], "caution": "Some of these results are doubtful; see the notes after them.", "structure": {"cell": {"a": 9.625, "b": 10.931, "c": 5.618, "beta": 110.07}, "sites": [["Sr", "4e", 0, 0.1542, 0.25], ["Al", "8f", 0.2362, 0.08, 0.8419], ["Ge", "4e", 0, 0.6947, 0.25], ["O", "8f", 0.0779, 0.3739, 0.0439], ["O", "8f", 0.1354, 0.2117, 0.698], ["O", "8f", 0.179, 0.0229, 0.0849]], "relaxed_in": "r²SCAN", "starting_structure": "a calculated one from the Alexandria database"}, "values": {"host_band_gap_eV": 5.61, "stable_charges": [2, 0], "further_charges_may_be_stable": true, "transition_levels": [{"charges": "+2/0", "above_valence_band_eV": 2.96, "below_conduction_band_eV": 2.65}], "formation_energy_with_fermi_level_at_valence_band_top_eV": {"+2": -4.29, "+1": -0.53, "0": 1.63}, "formation_energy_with_fermi_level_in_mid_gap_eV": 1.32, "growth_for_these_energies": {"favours_the_defect": "most", "chemical_potentials_from_elements_at_0_K_eV": {"O": -2.86}, "in_equilibrium_with": ["the phases into which the crystal would decompose, in its place", "elemental Ge", "solid SrAl₁₂O₁₉ from the Materials Project", "solid Sr₂Al₂GeO₇ (structure by analogy)", "solid Sr₃Al₂Ge₄O₁₄ from our own calculations"]}, "opposite_growth": {"chemical_potentials_from_elements_at_0_K_eV": {"O": -1.1}, "in_equilibrium_with": ["the phases into which the crystal would decompose, in its place", "O₂ gas at 1000 K and 1 bar"], "adds_to_formation_energy_eV": 1.76}}, "ground_state": {"method": "r²SCAN", "program": "our DFT code", "energy_above_hull_meV_per_atom": 60, "magnetic_order": "none"}, "notes_on_the_results": {"notes": ["Charges from +2 to 0 were calculated, in a supercell of 80 atoms whose images lie 10.2 Å apart. There, at one mean-value k-point, away from Γ, VASP relaxed ten defect structures with PBEsol, and then, with r²SCAN, the best at each charge that the defect held. A relaxation stops, often at its first step in the second functional, once it is predicted to gain under 4 meV more in the first or 8 meV in the second, and that gain is counted. One that runs out of steps may have up to 50 meV left. The size correction (after Kumagai and Oba) uses a static permittivity of 6.3 to 8.3 by axis. Of three sites it is on the one that is lowest at a charge of +2, by 1.71 and 2.51 eV in PBEsol. Its other charges were started only there, and on another site its levels may differ.", "Aligned by the mean electrostatic potential, HSE06's valence-band top lies 0.83 eV below r²SCAN's, and its conduction-band bottom 0.29 eV above r²SCAN's, whose gap is 4.49 eV with the supercell's settings. Unless it is said below, a deep level stays put while those edges move, so its depth changes by that edge's shift.", "The level (+2/0) takes more than one electron at once (negative U), and there the charge +1 lies 0.80 eV higher.", "At a charge of +2, one Al atom nearby moves 1.3 Å away from the site, and then has 4 O at 1.74 to 1.96 Å. At a charge of 0, its nearest Ge (at first 1.76 Å away) moves about 0.4 Å inwards, and its nearest Al (at first 1.77 Å away) moves about 0.15 Å inwards.", "These energies put the crystal 60 meV per atom above its competing phases of other formulas, so it is taken as level with them, which narrows the chemical potentials' range or fixes them.", "No run was made at a negative charge, since the search stops where PBEsol shows no level of the defect's own for more electrons, so such a state isn't ruled out.", "O₂ is taken as no richer than at 1000 K and 1 bar, and all else is at 0 K. With the Fermi level less than 2.15 eV above the valence-band top its energy is below zero, so it would form until it had pushed the Fermi level back. No growth is in equilibrium with so unstable a crystal. Its own atoms' chemical potentials are on average 0.06 eV higher than those that are used, and one element's may be many times that, which would shift the formation energies, but not the levels.", "Only the nearest neighbours are listed, so longer bonds may be left out. HSE06 often makes so wide a gap too narrow, by a few tenths of an eV or, in the widest, by over 2 eV, so levels may lie further from one edge or both than is given, and one just inside the true gap may be missed. The edges' error also passes into the formation energies of charged states, and of those with a shallow or localised carrier."]}, "run_times": {"this_property": ["Our DFT code, r²SCAN single point (20 atoms, 36 k-points): 25 s on 4 vCPUs (Intel Xeon).", "Our DFT code, HSE06 single point (20 atoms, 24 k-points): 62 s on 16 vCPUs (Intel Xeon).", "Our DFT code, r²SCAN single point with band energies (20 atoms, 75 k-points, bands at 4 k-points): 32 s on 4 vCPUs (Intel Xeon).", "Our DFT code, r²SCAN DFPT Γ-point phonons, permittivity and Born charges with their ground state (20 atoms, 36 k-points, further k-points of its own for the field's response): 82 s on 16 vCPUs (Intel Xeon).", "pydefect, finite-size charge corrections, 8 runs: 2 to 3 s each on 4 vCPUs (AMD EPYC), summing to 18 s.", "Its runs, timed or not, include those on the perfect crystal, and any on an element, but not those behind its hull of competing phases."]}}